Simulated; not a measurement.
{"formula": "Sr4N2ICl", "space_group": "R-3m", "property": "electric field gradients and quadrupole couplings", "method": {"name": "r²SCAN+rVV10", "program": "dft", "known_error": "In our tests on 74 crystals, 83 quadrupole couplings of various elements lay typically 10% from the measured ones, and within 25% four times in five, though small ones can be far off."}, "notes": ["The gradients are for atoms at rest. Vzz is the tensor's principal value of largest size. A coupling is the size of eQVzz/h, for the isotope's tabulated quadrupole moment Q (Stone, IAEA, INDC(NDS)-0833, 2021). A site's number counts its element's sites in the structure's order.", "Spin–orbit coupling is left out, which can move the gradients at and beside I. In our tests it moved some heavy elements' by next to nothing, and Bi's in Bi₂Se₃ by over half.", "The remaining notes are on the crystal's structure and ground state.", "The gap in r²SCAN+rVV10 is typically 20 to 30% too narrow, by our tests."], "structure": {"cell": {"a": 3.935, "c": 44.026}, "sites": [["Sr", "6c", 0, 0, 0.1182], ["Sr", "6c", 0, 0, 0.3914], ["N", "6c", 0, 0, 0.2451], ["I", "3a", 0, 0, 0], ["Cl", "3b", 0, 0, 0.5]], "relaxed_in": "r²SCAN+rVV10", "starting_structure": "a calculated one, made by putting other elements into a structure from the Materials Project or the Crystallography Open Database and relaxing it with the learned potential PET-OMat"}, "values": {"sites": {"Sr1": {"Vzz_1e21_V_per_m2": 3.69, "asymmetry": 0.0, "isotope": "87Sr", "quadrupole_coupling_size_MHz": 27.2, "highest_NQR_line_MHz": 4.54}, "Sr2": {"Vzz_1e21_V_per_m2": 3.05, "asymmetry": 0.0, "isotope": "87Sr", "quadrupole_coupling_size_MHz": 22.5, "highest_NQR_line_MHz": 3.75}, "N": {"Vzz_1e21_V_per_m2": 1.11, "asymmetry": 0.0, "isotope": "14N", "quadrupole_coupling_size_MHz": 0.55, "highest_NQR_line_MHz": 0.412}, "I": {"Vzz_1e21_V_per_m2": 19.7, "asymmetry": 0.0, "isotope": "127I", "quadrupole_coupling_size_MHz": 328, "highest_NQR_line_MHz": 98.3}, "Cl": {"Vzz_1e21_V_per_m2": 1.01, "asymmetry": 0.0, "Vzz_axis": "along c", "isotope": "35Cl", "quadrupole_coupling_size_MHz": 1.99, "highest_NQR_line_MHz": 0.997}}}, "ground_state": {"method": "r²SCAN+rVV10", "program": "dft", "energy_above_hull_meV_per_atom": 4, "magnetic_order": "none"}, "notes_on_the_results": {"notes": ["By Löwdin's projections, Cl's p orbital along the axis of Vzz holds 1.79 electrons, and the two across it 1.82 each on average. These counts move charge from anions to cations, so they compare only between sites with like neighbours, and to about 0.03 electron. In our tests an imbalance of under 0.2 electron followed the gradient poorly."]}, "run_times": {"this_property": ["r²SCAN+rVV10 single point with electric field gradients (8 atoms, 200 k-points): 17 s on 4 vCPUs (Intel Xeon).", "r²SCAN+rVV10 single point (8 atoms, 200 k-points): 20 s on 4 vCPUs (Intel Xeon).", "Together these used 2.5 vCPU-minutes."]}}